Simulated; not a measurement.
{"formula": "AgI3O8", "space_group": "Pnc2", "property": "point defect", "of": {"defect": "Sm on Ag's site", "site": ["Ag", "2b", 0.5, 0, 0.028]}, "method": {"name": "HSE06 supercell at one k-point, with the atoms held where r²SCAN left them after a search in PBEsol, and corrected for its size, with the 4f electrons of Sm held in the core, as many as Sm³⁺ has", "program": "VASP 6.6.1, with our DFT code for the band gap and the permittivities, and pydefect 0.10.1 for the correction", "known_error": "This sort of defect wasn't checked systematically, but donors' levels deeper than 0.1 eV were 0.3 eV from measured ones on average, and anion vacancies' 0.5 eV; any level at which the 4f shell of Sm gains or loses an electron is missing, and so is any charge that needs one."}, "notes": ["Charges from +2 to 0 were calculated, in a supercell of 96 atoms whose images lie 11.6 Å apart. There, at one mean-value k-point, away from Γ, VASP relaxed twelve defect structures with PBEsol, and then, with r²SCAN, the best at each charge that the defect held. A relaxation stops, often at its first step in the second functional, once it is predicted to gain under 4 meV more in the first or 8 meV in the second, and that gain is counted. One that runs out of steps may have up to 50 meV left. The size correction (after Kumagai and Oba) uses a static permittivity of 8 to 22 by axis. Of two sites it is on the one that is lowest at a charge of +2, by 0.24 eV in PBEsol. Its other charges were started only there, and on another site its levels may differ.", "Only the nearest neighbours are listed, so longer bonds may be left out.", "The remaining notes are on the crystal's structure and ground state.", "r²SCAN puts Cu's and Ag's filled d levels too high, so such a compound's gap is typically 0.8 to 1.5 eV too narrow, and can close.", "With spin–orbit coupling a gap in r²SCAN is usually too narrow, so it needn't be nearer the real one than the gap without."], "caution": "Some of these results are doubtful; see the notes after them.", "values": {"host_band_gap_eV": 3.73, "stable_charges": [2, 0], "further_charges_may_be_stable": true, "transition_levels": [{"charges": "+2/0", "above_valence_band_eV": 1.95, "below_conduction_band_eV": 1.77}]}, "structure": {"cell": {"a": 8.19, "b": 8.168, "c": 11.74}, "sites": [["Ag", "2a", 0, 0, 0], ["Ag", "2b", 0.5, 0, 0.028], ["I", "2a", 0, 0, 0.5731], ["I", "2b", 0.5, 0, 0.4507], ["I", "4c", 0.2542, 0.2192, 0.8221], ["I", "4c", 0.2717, 0.7445, 0.705], ["O", "4c", 0.0526, 0.1655, 0.67], ["O", "4c", 0.079, 0.2454, 0.4124], ["O", "4c", 0.2348, 0.5689, 0.6152], ["O", "4c", 0.2336, 0.5903, 0.0877], ["O", "4c", 0.2755, 0.0031, 0.8461], ["O", "4c", 0.3331, 0.5445, 0.8531], ["O", "4c", 0.4188, 0.2387, 0.4379], ["O", "4c", 0.4876, 0.7382, 0.1822]], "relaxed_in": "r²SCAN", "starting_structure": "a measured one from the Crystallography Open Database"}, "ground_state": {"method": "r²SCAN", "program": "our DFT code", "energy_above_hull_meV_per_atom": 0, "magnetic_order": "none"}, "notes_on_the_results": {"notes": ["VASP then ran HSE06 on three of the defect's structures and on the perfect cell, with the atoms held. Those are the states that were stable in r²SCAN or might become so, and the hybrid hasn't tested any other charge. The valence-band top is the perfect cell's highest level, moved by r²SCAN's step from its k-point to the true top, and the gap of 3.7 eV is HSE06's by our DFT code. These values leave out spin–orbit coupling, which narrows the ground state's gap by 0.22 eV.", "As the Fermi level rises through the gap, the defect's charge goes from +2 to 0. (+2/0) lies 1.95 eV above the valence-band top and 1.77 eV below the conduction-band bottom. It takes more than one electron at once (negative U), and there the charge +1 lies 0.22 eV higher. No negative state was found to be stable in the gap.", "Counting from the valence-band top, the study from r²SCAN's energies, in the same gap, has (+2/0) at 1.92 eV.", "At a charge of +2, it has 8 O at 2.41 to 2.63 Å, where Ag had 8 O at 2.47 to 2.82 Å. At a charge of 0, it has 8 O at 2.38 to 2.57 Å, where Ag had 8 O at 2.47 to 2.82 Å, and 3 O atoms have moved 0.7 to 0.9 Å off their sites.", "The 4f electrons of Sm are held in the core, so any band edge, level or trapping that they would bring is left out. No run was made at a negative charge, since the search stops where PBEsol shows no level of the defect's own for more electrons, so such a state isn't ruled out.", "HSE06 often makes so wide a gap too narrow, by a few tenths of an eV or, in the widest, by over 2 eV, so levels may lie further from one edge or both than is given, and one just inside the true gap may be missed.", "The remaining notes are on the crystal's structure and ground state.", "The ground state's band edges weren't searched for again with spin–orbit coupling, so its gap with that may be too wide."]}, "run_times": {"this_property": ["Our DFT code, r²SCAN single point (48 atoms, 18 k-points): 40 s on 4 vCPUs (AMD EPYC).", "Our DFT code, HSE06 single point with band energies (48 atoms, 18 k-points, bands at 2 k-points): 9.1 min on 32 vCPUs (AMD EPYC).", "Our DFT code, r²SCAN single point with band energies (48 atoms, 24 k-points, bands at 4 k-points): 23 s on 16 vCPUs (AMD EPYC).", "Our DFT code, r²SCAN DFPT Γ-point phonons, permittivity and Born charges with their ground state (48 atoms, 24 k-points, further k-points of its own for the field's response): 8.5 min on 16 vCPUs (AMD EPYC).", "pydefect, finite-size charge corrections, 11 runs: 2 to 3 s each on 4 vCPUs, summing to 26 s.", "Its runs, timed or not, include those on the perfect crystal, and the semilocal search for the defect's structures."]}}